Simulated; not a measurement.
{"material": "amorphous Tb₂Zr₂O₇ on GaN", "family": "amorphous insulators on GaN and silicon carbide", "design": {"channel": "GaN", "host": "Zr", "guest": "Tb", "share": 0.5, "nitrogen": 0}, "what": "one cell of amorphous Tb₂Zr₂O₇", "formula": "Tb18Zr18O63", "method": "Quenched from the melt with the learned potential PET-MAD, which also gave the vibrations, and relaxed with its cell in r²SCAN (our DFT code). The gap with vibrations is from one snapshot, so its difference from the gap at rest is noisy. A gap is at Γ. It passes over one filled level for every 20 anions, and up to as many empty ones that are spread over fewer than ten atoms. The optical permittivity is from r²SCAN in VASP.", "check_against_measurements": {"summary": "Barriers for holes were compared with 18 photoemission values from three groups, mostly of simple oxides on GaN. A change of insulator within one group's values was 0.63 eV off, against 1.03 eV for predicting no change, but among the metal oxides alone it was hardly better than predicting no change. Barriers for electrons failed the same check (1.6 eV off, no better than no change), and oxynitrides, the interface's own dipole and the other properties are unchecked.", "properties": {"barrier for holes": {"bar": "missed, with an error in a change of 0.63 eV, where 0.5 was allowed and predicting no change gives 1.03", "least_change_taken_as_resolved": "0.65 eV"}}, "failed": {"barrier for electrons": "an error in a change of 1.63 eV, against a bar of 0.50 and 1.60 for predicting no change"}}, "known_limit": "Against 12 measured cases on GaN and SiC, ten of this method's conduction edges were within about 0.8 eV, as often high as low. MgO's was about 3 eV too low, and that of an oxide of Al and Ti 1.5 eV too high. So a change in the barrier for electrons between insulators was no better than predicting none. Where our DFT code holds a lanthanide's 4f shell in the core, it uses pslibrary's PAW files with an added f projector. That projector was set by agreement with VASP, so a repeat in VASP isn't wholly independent.", "caveats": ["The learned potential treated Tb as Y. DFT has Tb with its 4f shell in the core, so the edges leave out any 4f levels.", "By our own rule, a cell is partly crystallised if its cations' strongest Bragg peak is over half a perfect crystal's. Glassy ones have 0.15 to 0.4 of it, and some lie between.", "The hybrid's gaps of these glasses can miss those of real films by about 2 eV either way. Silica's is 9.9 eV against a measured 8.9 (Afanas'ev and Stesmans, 2000), and MgO's barriers on GaN are 2.3 eV for holes and 0.1 for electrons, against a measured 1.2 and 2.8 (Supardan and colleagues, 2019)."], "quench_ps": 14.4, "partly_crystallised": false, "density_g_cm3": 6.647, "optical_permittivity_zz": 4.169, "gap_ev": {"r2scan": 4.102, "hse06": 5.132, "dielectric_dependent_pbe0": 5.799, "dielectric_dependent_pbe0_with_vibrations": 5.449}, "cations": {"Tb": {"anions_around": 6.667, "median_bond_angstrom": 2.322}, "Zr": {"anions_around": 6.222, "median_bond_angstrom": 2.128}}, "largest_force_left_ev_angstrom": 0.034, "structure_from_learned_potential": {"lattice_angstrom": [[11.118, 0.0, 0.0], [0.0, 11.118, 0.0], [0.0, 0.0, 11.118]], "sites_fractional": [["Tb", 0.0011, 0.1634, 0.8362], ["Tb", 0.5676, 0.2834, 0.4788], ["Tb", 0.8891, 0.4018, 0.651], ["Zr", 0.4266, 0.6248, 0.0611], ["Zr", 0.9167, 0.6643, 0.0823], ["O", 0.0804, 0.6511, 0.0167], ["O", 0.629, 0.6078, 0.5051], ["Tb", 0.5753, 0.9753, 0.5309], ["O", 0.5476, 0.3887, 0.6826], ["O", 0.1535, 0.7416, 0.5591], ["O", 0.5515, 0.7325, 0.9752], ["O", 0.4332, 0.8962, 0.6549], ["O", 0.4126, 0.6886, 0.4951], ["Tb", 0.0114, 0.2935, 0.286], ["O", 0.4275, 0.9765, 0.8915], ["O", 0.8975, 0.8061, 0.678], ["O", 0.5173, 0.1481, 0.6265], ["O", 0.2998, 0.7436, 0.0866], ["Zr", 0.2901, 0.3914, 0.3314], ["O", 0.6613, 0.7871, 0.7389], ["Zr", 0.0986, 0.9816, 0.2686], ["O", 0.2209, 0.0209, 0.1286], ["Tb", 0.1791, 0.6192, 0.8471], ["O", 0.7465, 0.2806, 0.5835], ["Zr", 0.1904, 0.3578, 0.7182], ["O", 0.9878, 0.5712, 0.242], ["Zr", 0.4671, 0.5495, 0.6152], ["Zr", 0.0666, 0.8679, 0.6587], ["O", 0.1923, 0.3213, 0.1938], ["O", 0.5103, 0.9866, 0.1457], ["O", 0.6899, 0.2158, 0.0783], ["O", 0.7786, 0.6848, 0.2267], ["O", 0.8147, 0.2934, 0.8273], ["O", 0.7342, 0.0487, 0.6972], ["O", 0.2153, 0.9781, 0.5947], ["Zr", 0.8179, 0.3426, 0.018], ["Zr", 0.5122, 0.5917, 0.3525], ["O", 0.4179, 0.2098, 0.0815], ["O", 0.9534, 0.2379, 0.0281], ["O", 0.9817, 0.1056, 0.2201], ["Zr", 0.5377, 0.0889, 0.9997], ["O", 0.1144, 0.3405, 0.8794], ["O", 0.9154, 0.4413, 0.4528], ["O", 0.4329, 0.4492, 0.4596], ["Tb", 0.1623, 0.6872, 0.2121], ["Tb", 0.5486, 0.3439, 0.1641], ["Zr", 0.6669, 0.2128, 0.7322], ["O", 0.7399, 0.8672, 0.4813], ["Tb", 0.228, 0.2386, 0.0106], ["O", 0.7916, 0.5665, 0.7095], ["O", 0.7736, 0.9349, 0.2276], ["Tb", 0.8399, 0.0667, 0.0937], ["O", 0.9804, 0.9386, 0.421], ["O", 0.9678, 0.1918, 0.4454], ["O", 0.9959, 0.043, 0.6546], ["O", 0.5188, 0.7054, 0.2179], ["O", 0.3191, 0.496, 0.7104], ["Zr", 0.4591, 0.407, 0.8501], ["Zr", 0.3057, 0.8412, 0.4893], ["Zr", 0.4839, 0.8089, 0.8077], ["O", 0.9291, 0.0097, 0.9312], ["O", 0.8858, 0.6713, 0.4531], ["O", 0.0021, 0.8203, 0.1983], ["O", 0.6591, 0.1172, 0.4264], ["O", 0.4385, 0.2591, 0.3199], ["Tb", 0.8348, 0.0751, 0.5112], ["Zr", 0.1172, 0.1428, 0.5344], ["Tb", 0.2336, 0.9069, 0.9592], ["O", 0.0369, 0.2682, 0.6647], ["O", 0.1903, 0.085, 0.8725], ["O", 0.8407, 0.5217, 0.992], ["O", 0.5553, 0.2324, 0.8737], ["O", 0.0775, 0.511, 0.679], ["O", 0.2317, 0.5669, 0.3476], ["O", 0.6818, 0.9809, 0.9736], ["O", 0.8429, 0.378, 0.2049], ["O", 0.3331, 0.5084, 0.9537], ["O", 0.5188, 0.6057, 0.7788], ["Tb", 0.082, 0.5621, 0.4829], ["Tb", 0.3503, 0.0879, 0.7247], ["Tb", 0.8054, 0.9063, 0.8287], ["Zr", 0.8618, 0.8255, 0.3402], ["O", 0.3267, 0.7472, 0.8491], ["O", 0.3331, 0.2802, 0.8338], ["O", 0.1517, 0.362, 0.4405], ["O", 0.8012, 0.7599, 0.977], ["O", 0.4187, 0.4939, 0.2063], ["O", 0.1113, 0.8182, 0.8212], ["Tb", 0.6965, 0.6113, 0.8801], ["Tb", 0.6414, 0.8336, 0.1252], ["O", 0.639, 0.4566, 0.3155], ["Tb", 0.3764, 0.0751, 0.2594], ["O", 0.5779, 0.4641, 0.9914], ["Zr", 0.7648, 0.7066, 0.5955], ["Zr", 0.8223, 0.5209, 0.3219], ["O", 0.2176, 0.8407, 0.3312], ["O", 0.4255, 0.9556, 0.411], ["O", 0.2613, 0.222, 0.6135], ["O", 0.1961, 0.1005, 0.369]]}, "structure_after_r2scan": {"lattice_angstrom": [[11.321, 0.124, -0.029], [0.124, 11.023, -0.016], [-0.029, -0.016, 11.033]], "sites_fractional": [["Tb", 0.0045, 0.164, 0.8411], ["Tb", 0.5668, 0.2844, 0.4784], ["Tb", 0.8884, 0.3973, 0.6473], ["Zr", 0.4292, 0.6284, 0.0593], ["Zr", 0.9192, 0.6583, 0.0824], ["O", 0.0806, 0.6476, 0.0161], ["O", 0.6284, 0.6124, 0.5034], ["Tb", 0.5753, 0.9731, 0.5293], ["O", 0.5491, 0.3887, 0.6813], ["O", 0.154, 0.7416, 0.5568], ["O", 0.5536, 0.735, 0.9751], ["O", 0.4317, 0.8959, 0.6551], ["O", 0.412, 0.6902, 0.4939], ["Tb", 0.0121, 0.2991, 0.2866], ["O", 0.4279, 0.9771, 0.893], ["O", 0.8987, 0.8016, 0.6779], ["O", 0.5179, 0.1478, 0.6259], ["O", 0.3008, 0.745, 0.0883], ["Zr", 0.2885, 0.3916, 0.3342], ["O", 0.6608, 0.7864, 0.7387], ["Zr", 0.0989, 0.9826, 0.2679], ["O", 0.219, 0.0228, 0.1288], ["Tb", 0.1811, 0.6182, 0.8452], ["O", 0.7471, 0.2754, 0.5809], ["Zr", 0.1917, 0.3586, 0.7163], ["O", 0.9877, 0.567, 0.2432], ["Zr", 0.4629, 0.5511, 0.6154], ["Zr", 0.0628, 0.8664, 0.656], ["O", 0.1939, 0.3228, 0.1953], ["O", 0.5133, 0.9864, 0.1478], ["O", 0.6893, 0.216, 0.0801], ["O", 0.782, 0.6858, 0.2261], ["O", 0.8116, 0.2929, 0.8253], ["O", 0.7313, 0.0468, 0.6955], ["O", 0.2112, 0.9767, 0.5979], ["Zr", 0.8117, 0.3431, 0.0172], ["Zr", 0.5097, 0.5924, 0.3526], ["O", 0.4196, 0.2101, 0.0804], ["O", 0.9485, 0.2401, 0.0273], ["O", 0.9812, 0.1081, 0.2221], ["Zr", 0.5389, 0.0864, 0.0003], ["O", 0.1188, 0.3474, 0.8801], ["O", 0.9134, 0.4387, 0.4495], ["O", 0.4319, 0.4503, 0.4602], ["Tb", 0.1631, 0.6853, 0.2097], ["Tb", 0.5471, 0.3427, 0.165], ["Zr", 0.667, 0.2132, 0.7323], ["O", 0.7441, 0.8684, 0.4812], ["Tb", 0.2331, 0.2443, 0.0094], ["O", 0.793, 0.5648, 0.7074], ["O", 0.7772, 0.9371, 0.2328], ["Tb", 0.8393, 0.0679, 0.0966], ["O", 0.9832, 0.9374, 0.424], ["O", 0.9658, 0.1943, 0.4476], ["O", 0.9912, 0.043, 0.657], ["O", 0.5237, 0.7045, 0.2162], ["O", 0.3205, 0.4968, 0.7101], ["Zr", 0.4601, 0.4055, 0.8497], ["Zr", 0.3029, 0.8432, 0.4906], ["Zr", 0.4842, 0.8073, 0.8081], ["O", 0.9305, 0.0081, 0.9338], ["O", 0.884, 0.6687, 0.4527], ["O", 0.004, 0.8194, 0.1996], ["O", 0.6547, 0.1149, 0.421], ["O", 0.4345, 0.2589, 0.3205], ["Tb", 0.831, 0.0769, 0.5087], ["Zr", 0.1124, 0.141, 0.5369], ["Tb", 0.2353, 0.9079, 0.9571], ["O", 0.0402, 0.2681, 0.6682], ["O", 0.1915, 0.0888, 0.8717], ["O", 0.8426, 0.5203, 0.9899], ["O", 0.5562, 0.232, 0.8738], ["O", 0.0807, 0.5123, 0.6777], ["O", 0.2299, 0.5671, 0.3508], ["O", 0.6843, 0.9814, 0.9752], ["O", 0.8393, 0.381, 0.2041], ["O", 0.3379, 0.5053, 0.9566], ["O", 0.5181, 0.6059, 0.7794], ["Tb", 0.0774, 0.5631, 0.4804], ["Tb", 0.3515, 0.0881, 0.722], ["Tb", 0.8075, 0.9057, 0.829], ["Zr", 0.8678, 0.825, 0.3414], ["O", 0.3312, 0.7454, 0.8529], ["O", 0.3357, 0.2798, 0.8292], ["O", 0.1495, 0.3644, 0.4408], ["O", 0.8013, 0.7582, 0.9788], ["O", 0.4171, 0.4978, 0.2068], ["O", 0.1145, 0.8171, 0.819], ["Tb", 0.6971, 0.6108, 0.8787], ["Tb", 0.6481, 0.8315, 0.1275], ["O", 0.6368, 0.4535, 0.3185], ["Tb", 0.3726, 0.0751, 0.2592], ["O", 0.5805, 0.4634, 0.9906], ["Zr", 0.7633, 0.7066, 0.5941], ["Zr", 0.8159, 0.5209, 0.3228], ["O", 0.2184, 0.8413, 0.3295], ["O", 0.421, 0.9565, 0.4135], ["O", 0.2579, 0.2208, 0.6091], ["O", 0.1917, 0.1009, 0.3703]]}, "run_times": ["r²SCAN and HSE06 on the channel's crystal in our DFT code (4 atoms): 11 s on 16 vCPUs (Intel Xeon).", "melt, quench and vibrations of the glass with PET-MAD, 6 runs (99 atoms): 1,735 to 2,112 s each on 4 vCPUs (AMD EPYC).", "r²SCAN relaxation of the glass in our DFT code, 6 runs (99 atoms): 148 to 785 s each on 16 vCPUs (AMD EPYC).", "levels of the glass in our DFT code, once with HSE06 and twice with dielectric-dependent PBE0, 6 runs (99 atoms): 229 to 512 s each on 16 vCPUs (AMD EPYC, Intel Xeon).", "melt and quench of the insulator on the channel with PET-MAD, 10 runs (276 atoms): 884 to 5,832 s each on 16 vCPUs (AMD EPYC, Intel Xeon).", "r²SCAN relaxation of the stack in our DFT code, 10 runs (366 atoms): 311 to 855 s each on 16 vCPUs (AMD EPYC, Intel Xeon)."]}